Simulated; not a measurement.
{"formula": "C7H8ClN3O4", "space_group": "Cc", "property": "effective masses", "method": {"name": "r²SCAN+rVV10 without spin–orbit coupling or phonons, as the bare bands' conductivity masses, averaged over each edge's carriers at 300 K", "program": "The DFT code and BoltzTraP2 26.3.1"}, "notes": ["A carrier's mass is the harmonic mean over directions.", "The distance to the next band is the least at one k-point, among the states within 0.1 eV of the edge.", "Values are capped at 50 mₑ. A heavier mass is only rough, and the interpolation's noise can make it far too light.", "Coordinates of k are in the reciprocal axes of the conventional cell.", "The remaining notes are on the crystal's structure and ground state.", "In a crystal of molecules, the gap in r²SCAN+rVV10 was typically 35 to 45% narrower than by G₀W₀ in our tests."], "values": {"electron_mass_mₑ": 4.8, "electron_masses_by_direction_mₑ": {"at 4° from a": 2.0, "at 4° from the normal to the ab plane": 7.6, "along b": "over 50"}, "electron_density_of_states_mass_mₑ": 5.7, "effective_density_of_conduction_states_at_300_K_per_cm3": 3.5e+20, "conduction_bottom_at": "zone-boundary point k = (0.5, 0.5, 0)", "distance_to_the_next_conduction_band_eV": 0.0, "hole_mass_mₑ": 4.6, "hole_masses_by_direction_mₑ": {"along a": 1.5, "normal to the ab plane": "over 50", "along b": "over 50"}, "hole_density_of_states_mass_mₑ": 11, "effective_density_of_valence_states_at_300_K_per_cm3": 9e+20, "valence_top_at": "zone-boundary point k = (0.5, 0.5, 0)", "distance_to_the_next_valence_band_eV": 0.0}, "structure": {"cell": {"a": 4.767, "b": 21.491, "c": 9.138, "beta": 102.88}, "sites": [["C", "4a", 0, 0.0632, 0], ["C", "4a", 0.0443, 0.1087, 0.1125], ["C", "4a", 0.1152, 0.3414, 0.4755], ["C", "4a", 0.2043, 0.376, 0.9916], ["C", "4a", 0.2582, 0.4341, 0.3834], ["C", "4a", 0.351, 0.3436, 0.6012], ["C", "4a", 0.4475, 0.3573, 0.1205], ["H", "4a", 0.0891, 0.4158, 0.0237], ["H", "4a", 0.2298, 0.1058, 0.205], ["H", "4a", 0.2146, 0.4698, 0.2979], ["H", "4a", 0.2604, 0.205, 0.8627], ["H", "4a", 0.2989, 0.1066, 0.7494], ["H", "4a", 0.2935, 0.3899, 0.8964], ["H", "4a", 0.3791, 0.3064, 0.6834], ["H", "4a", 0.4353, 0.2386, 0.0339], ["O", "4a", 0.1155, 0.0953, 0.6637], ["O", "4a", 0.1628, 0.0232, 0.3977], ["O", "4a", 0.4265, 0.0153, 0.1023], ["O", "4a", 0.4799, 0.3052, 0.1763], ["N", "4a", 0.0712, 0.3876, 0.3711], ["N", "4a", 0.207, 0.0152, 0.0006], ["N", "4a", 0.4283, 0.2054, 0.9538], ["Cl", "4a", 0.4512, 0.185, 0.433]], "relaxed_in": "r²SCAN+rVV10", "starting_structure": "a measured one from the Crystallography Open Database"}, "ground_state": {"method": "r²SCAN+rVV10", "program": "dft", "energy_above_hull_meV_per_atom": 340, "magnetic_order": "none"}, "notes_on_the_results": {"notes": ["Electrons, whose edge lies at the zone-boundary point k = (0.5, 0.5, 0): 2.01 mₑ at 4° from a, 7.57 at 4° from the normal to the ab plane and 2600 along b, with a harmonic mean of 4.77. Their density-of-states mass, with all bands and valleys, is 5.75 mₑ. At the edge's own wavevector, the next band lies 0.15 eV higher. Among the states within 0.1 eV of the edge, that vertical distance falls to zero.", "Holes, whose edge lies at the zone-boundary point k = (0.5, 0.5, 0): 1.53 mₑ along a, 220 normal to the ab plane and 2200 along b, with a harmonic mean of 4.55. Their density-of-states mass, with all bands and valleys, is 10.9 mₑ. Two bands meet at the edge, to within 5 meV."], "on_the_method": {"known_error": "We have no test on crystals of molecules or on bands as narrow as its electrons' and holes', whose masses depend strongly on the functional, and whose real carriers often hop as small polarons."}}, "run_times": {"this_property": ["r²SCAN+rVV10 single point with band energies, 4 runs (46 atoms, 24 k-points): from 15 s (bands at 46 k-points) to 1.7 min (bands at 320 k-points) on 16 vCPUs, summing to 3.2 min.", "BoltzTraP2, band interpolation and Boltzmann transport (46 atoms, 4 bands, 150 irreducible k-points): 2 s on 4 vCPUs (Intel Xeon).", "Together these used 51 vCPU-minutes."]}}